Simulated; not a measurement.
{"formula": "ScAg2", "space_group": "I4/mmm", "property": "an error bar on a formation energy", "method": {"name": "BEEF-vdW's ensemble, starting from the crystal as relaxed in r²SCAN", "program": "VASP 6.6.1", "settings": {"compare": "elements"}, "run_in": "BEEF-vdW", "as_run": ["Energies in BEEF-vdW, by VASP. Each spread is one standard deviation over its ensemble of functionals, with the structures and densities held.", "The crystal was relaxed again in BEEF-vdW, without spin, as its ground state had no moments, and its volume grew by 5.3%."], "by_quantity": ["formation energy: BEEF-vdW, with its ensemble's spread"], "in_general": "The crystal, its elements and competing phases are relaxed in BEEF-vdW, which has an ensemble of variants (Wellendorff et al., 2012). All variants are GGAs with the same dispersion, so their spread misses shared errors. Of our 124 nonmagnetic compounds, 65% had a measured enthalpy within one spread. BEEF-vdW's formation enthalpies averaged 0.18 eV per atom too shallow for insulators, 0.12 for carbides, nitrides and borides, and about right for intermetallics. VASP gives the energies, their parts, forces and stresses, and ASE makes the ensemble's members from the parts. Our own scripts step the structures to their minima, take differences between phases, and work out the members' spread and shares."}, "notes": ["Energies in BEEF-vdW, by VASP. Each spread is one standard deviation over its ensemble of functionals, with the structures and densities held.", "It wasn't set against any competing phase."], "values": {"formation_energy_in_BEEF-vdW_in_eV_per_atom": -0.265, "spread_of_the_formation_energy_over_BEEF-vdW's_ensemble_in_eV_per_atom": 0.103}, "structure": {"cell": {"a": 3.535, "c": 8.911}, "sites": [["Sc", "2a", 0, 0, 0], ["Ag", "4e", 0, 0, 0.3331]], "relaxed_in": "r²SCAN", "starting_structure": "a calculated one from the Materials Project"}, "notes_on_the_results": {"notes": ["The crystal was relaxed again in BEEF-vdW, without spin, as its ground state had no moments, and its volume grew by 5.3%.", "Formation energy: −0.265 eV per atom, with a spread of 0.103, from hcp Sc (space group P6_3/mmc, ferromagnetic in BEEF-vdW, unlike the real metal) and fcc Ag (space group Fm-3m)."], "on_the_method": {"uncertainty_of_the_calculation": {"formation energy": "0.1 eV per atom"}}}, "run_times": {"this_calculation": ["VASP, BEEF-vdW single point (3 atoms, 75 k-points, light settings): 14 s on 16 vCPUs (AMD EPYC).", "The learned potential PET-OMat, finite-difference Hessian to precondition DFT's relaxation, 2 runs (3 atoms): 8 to 9 s each on 4 vCPUs (Intel Xeon).", "VASP, BEEF-vdW relaxation, 2 runs (3 atoms): 82 s (400 k-points, 4 steps) and 3.6 min (1,944 k-points, 3 steps) on 16 vCPUs.", "VASP, BEEF-vdW single point with its error ensemble, 3 runs: from 16 s (1 atom, 18×18×18 k-mesh) to 95 s (2 atoms, 2,560 k-points, spin-polarised) on 16 vCPUs, summing to 2.8 min.", "Together these used 2.2 vCPU-hours."]}}